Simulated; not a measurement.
{"formula": "BaPdTeO6", "space_group": "P312", "property": "phonon spectrum", "method": {"name": "harmonic phonons by finite displacements in r²SCAN", "program": "The DFT code for the forces and phonopy 4.13 for the interpolation, with our own scripts for the force constants and sums", "known_error": "In our tests of r²SCAN on insulators without moments, the highest optical frequency at Γ, without any longitudinal shift, was typically 1.3% from the measured one (91 crystals) and the entropy at 298 K 1.2% (62), with nine in ten within about 6 and 4%, but one soft polar mode was 30% too low."}, "notes": ["The force constants are from frozen waves at 8 distinct wavevectors, on a superlattice that is at least 11 Å across.", "The LO–TO splitting is from Born charges and ε∞ found by perturbation theory with r²SCAN.", "The optical frequencies at Γ are without the shift of the longitudinal modes.", "The sums over the modes are given whether or not the crystal survives to each temperature, and leave out anharmonicity and thermal expansion.", "An instability between the calculated wavevectors could be missed, as could a weak one to a uniform strain.", "The Debye temperature is that of a Debye spectrum with the same mean frequency, and can lie far from the usual one, which rests on the sound waves.", "The dispersion's lines are in the reciprocal axes of the conventional cell, and run from Γ up to the wave that doubles the primitive cell. A point with * is interpolated, which is least sure for the lowest branches, and can make a real mode imaginary. At ζ = 0 the longitudinal modes have their shift for that direction.", "The values leave out spin–orbit coupling.", "The remaining notes are on the crystal's structure and ground state.", "In our tests on compounds of Rh, Ir, Pd, Pt or Au with oxygen or a halogen, the gap in r²SCAN was typically 30 to 50% narrower than HSE06's, which may itself be too wide."], "structure": {"cell": {"a": 5.22, "c": 5.841}, "sites": [["Ba", "1a", 0, 0, 0], ["Pd", "1d", "1/3", "2/3", 0.5], ["Te", "1f", "2/3", "1/3", 0.5], ["O", "6l", 0.3798, 0.0095, 0.6873]], "relaxed_in": "r²SCAN", "starting_structure": "a calculated one from the Alexandria database"}, "values": {"has_imaginary_modes": false, "highest_frequency_cm-1": 680, "optical_frequencies_at_gamma_cm-1": [92, 92, 120, 201, 215, 215, 244, 309, 313, 313, 323, 323, 491, 491, 549, 549, 561, 571, 571, 584, 615, 662, 662, 669], "highest_longitudinal_frequency_at_gamma_cm-1": 678, "frequencies_at_zone_boundary_cm-1": {"L": [50, 74, 82, 104, 118, 130, 192, 218, 229, 234, 264, 275, 295, 342, 354, 501, 514, 536, 554, 572, 590, 594, 604, 613, 659, 662, 671], "A": [56, 56, 77, 77, 95, 154, 203, 209, 209, 249, 303, 313, 313, 325, 325, 492, 492, 550, 550, 562, 578, 578, 583, 656, 656, 669, 675], "M": [60, 66, 91, 103, 116, 126, 191, 224, 230, 236, 263, 278, 291, 339, 354, 500, 512, 541, 561, 565, 594, 596, 602, 613, 658, 659, 677]}, "dispersion_cm-1": {"(ζ, 0, 0)": {"ζ = 0": [0, 0, 0, 92, 106, 120, 201, 215, 218, 244, 309, 313, 323, 323, 327, 491, 549, 549, 554, 561, 571, 584, 614, 615, 662, 669, 678], "ζ = 1/4": [34, 57, 87, 89, 116, 125, 176, 218, 222, 247, 285, 297, 303, 333, 345, 494, 530, 545, 557, 561, 587, 589, 609, 613, 661, 664, 678], "ζ = 1/2": [60, 66, 91, 103, 116, 126, 191, 224, 230, 236, 263, 278, 291, 339, 354, 500, 512, 541, 561, 565, 594, 596, 602, 613, 658, 659, 677]}, "(ζ, ζ, 0)": {"ζ = 0": [0, 0, 0, 92, 106, 120, 201, 215, 218, 244, 309, 313, 323, 323, 327, 491, 549, 549, 554, 561, 571, 584, 614, 615, 662, 669, 678], "ζ = 1/3*": [68, 78, 101, 111, 112, 130, 192, 202, 206, 242, 276, 279, 319, 331, 332, 492, 505, 554, 557, 572, 593, 603, 603, 604, 659, 666, 670], "ζ = 1/2": [60, 66, 91, 103, 116, 126, 191, 224, 230, 236, 263, 278, 291, 339, 354, 500, 512, 541, 561, 565, 594, 596, 602, 613, 658, 659, 677]}, "(0, 0, ζ)": {"ζ = 0": [0, 0, 0, 92, 92, 163, 201, 215, 215, 251, 309, 313, 313, 323, 323, 491, 491, 549, 549, 561, 571, 571, 584, 662, 662, 669, 675], "ζ = 1/4*": [35, 35, 63, 86, 88, 160, 202, 211, 212, 250, 306, 312, 314, 322, 325, 491, 492, 549, 550, 561, 573, 576, 583, 659, 660, 669, 675], "ζ = 1/2": [56, 56, 77, 77, 95, 154, 203, 209, 209, 249, 303, 313, 313, 325, 325, 492, 492, 550, 550, 562, 578, 578, 583, 656, 656, 669, 675]}}, "density_of_states": {"bin_width_cm-1": 40, "percent_of_modes": [1, 8, 10, 4, 3, 8, 7, 6, 8, 0, 0, 0, 6, 9, 12, 6, 12]}, "mean_frequency_cm-1": 372, "mean_frequency_by_element_cm-1": {"Ba": 95, "Pd": 266, "Te": 248, "O": 456}, "debye_temperature_of_the_mean_frequency_K": 713, "widest_gap_cm-1": 137, "branch_groups": [{"branches": 15, "range_cm-1": [0, 354], "kinetic_energy_percent": {"O": 46, "Ba": 20, "Te": 17, "Pd": 16}}, {"branches": 12, "range_cm-1": [491, 680], "kinetic_energy_percent": {"O": 92}}], "zero_point_energy_meV_per_atom": 69.1, "vibrational_free_energy_meV_per_atom": {"50 K": 69, "100 K": 67, "200 K": 57, "298 K": 40, "600 K": -48, "1000 K": -218}, "vibrational_entropy_J_per_K_mol_atoms": {"50 K": 1.9, "100 K": 5.8, "200 K": 13.4, "298 K": 20.0, "600 K": 34.7, "1000 K": 46.8}, "isochoric_heat_capacity_J_per_K_mol_atoms": {"50 K": 3.6, "100 K": 7.8, "200 K": 14.5, "298 K": 18.6, "600 K": 22.9, "1000 K": 24.2}, "isochoric_specific_heat_at_298_K_J_per_g_K": 0.357, "mean_on_site_force_constant_N_per_m": {"Ba": 86, "Pd": 610, "Te": 683, "O": 227}, "rms_displacement_along_one_axis_at_298_K_Å": {"Ba": 0.092, "Pd": 0.068, "Te": 0.068, "O": 0.093}, "rms_displacement_along_one_axis_at_0_K_Å": {"Ba": 0.038, "Pd": 0.031, "Te": 0.03, "O": 0.057}, "rms_displacement_by_axis_at_298_K_Å": {"Ba": {"c": 0.076, "perpendicular to c": 0.099}, "Pd": {"c": 0.077, "perpendicular to c": 0.062}, "Te": {"c": 0.076, "perpendicular to c": 0.063}, "O": {"c": 0.098, "perpendicular to c": 0.09}}}, "ground_state": {"method": "r²SCAN", "program": "dft", "energy_above_hull_meV_per_atom": 0, "magnetic_order": "none"}, "notes_on_the_results": {"notes": ["The zone's boundary is listed only where a wave doubles the cell. The softest mode there has 48% of its kinetic energy on Ba, 20% on Te, 19% on O and 14% on Pd, and moves the atoms mostly perpendicular to c."]}, "run_times": {"this_property": ["r²SCAN single point, 13 runs (9 atoms, 192 k-points): 19 to 26 s each on 4 vCPUs (AMD EPYC), summing to 4.8 min.", "r²SCAN single point, 5 runs (18 atoms, 96 k-points): 11 to 21 s each on 16 vCPUs (AMD EPYC), summing to 77 s.", "r²SCAN single point, 86 runs: from 8 s (18 atoms, 96 k-points) to 68 s (36 atoms, 48 k-points) on 16 vCPUs, summing to 48 min.", "r²SCAN DFPT permittivity and Born charges with their ground state (9 atoms, 5×5×5 k-mesh, further k-points of its own for the field's response): 51 s on 4 vCPUs (Intel Xeon Platinum 8124M).", "phonopy, phonon spectrum and thermal properties from given force constants (9 atoms): 3 s on 4 vCPUs (Intel Xeon).", "phonopy, phonon density of states from given force constants (9 atoms): 2 s on 4 vCPUs (Intel Xeon).", "phonopy, phonon dispersion from given force constants (9 atoms): 1 s on 4 vCPUs (Intel Xeon).", "Together these used 13 vCPU-hours."]}}